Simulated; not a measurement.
{"material": "Mo₀.₂₅W₀.₇₅Te₂ on ZrS₂", "family": "stacked monolayers of transition-metal dichalcogenides", "design": {"first": "ZrS2", "second": "Mo0.25W0.75Te2"}, "what": "The band offsets of one monolayer on another. The barrier for an electron is the second sheet's conduction edge less the first's, and for a hole the first's valence edge less the second's. Where a sheet's two faces are of different elements, the one named last faces the other sheet. A polar sheet's free structure may be given either way up. No sheet's stability was tested. Structures are Cartesian, in Å.", "method": "Each free sheet is relaxed in r²SCAN+rVV10 within its structure type, after a rough relaxation in PBEsol. Its band edges against the vacuum are HSE06's, with r²SCAN's shift by spin–orbit coupling. A slightly strained common cell, relaxed in r²SCAN+rVV10, adds the dipole that joining makes. It stands for a twisted or incommensurate stack, on which the spacing and binding depend. The sheets' mixing of states and screening of each other are left out, as are excitons, and an alloy is one ordered cell. All is in VASP, without spin polarisation.", "check_against_measurements": {"summary": "Five measured barriers for electrons, all between dichalcogenides of Mo, W or Pt, were missed by 0.07 eV on average, and the difference between two that share a sheet by 0.13 eV, against 0.29 for predicting no change. Three are differences of excitons' energies that neglect their binding, so are probably too small (Baranowski 2017, Catanzaro 2023, Zhao 2024), one is converted from a valence offset (Li 2021, with Goryca 2019's gaps), and the only one from tunnelling spectra was missed by 0.26 eV (Zhang 2025). No polar sheet, no sheet of Zr, Hf or Pd, and no gap or binding energy was checked.", "properties": {"barrier for electrons": {"bar": "missed, with only five measured junctions and four independent changes, where it asks for six of each (their error in a change was 0.13 eV, against 0.29 for predicting none)", "least_change_taken_as_resolved": "0.3 eV"}}, "failed": {"barrier for holes": "an error in a change of 1.12 eV, against a bar of 0.35 and 1.07 for predicting no change, mostly through three doubtful measurements among nine"}}, "caution": "Some of these results are doubtful; see the notes after them.", "first": {"name": "ZrS2", "formula": "ZrS2", "structure_type": "octahedra, like CdI₂", "edges_against_the_facing_vacuum_eV": {"r2SCAN": {"valence": -6.782, "conduction": -5.244}, "HSE06": {"valence": -7.099, "conduction": -5.074}, "HSE06_with_spin_orbit_shift": {"valence": -7.056, "conduction": -5.076}}, "edges_in_this_cell's_zone": ["Γ", "M"], "gap_eV": 1.981, "least_direct_gap_eV": 2.562, "vacuum_rise_from_far_to_facing_side_eV": -0.0, "before_relaxing": {"symbols": ["S", "Zr", "S"], "cell": [[3.6751, 0.0, 0.0], [-1.83755, 3.18273, 0.0], [0.0, 0.0, 16.900193]], "positions": [[-0.0, 2.12182, 7.0], [0.0, 0.0, 8.450097], [1.83755, 1.06091, 9.900193]]}, "relaxed": {"symbols": ["S", "Zr", "S"], "cell": [[3.678316, 0.0, 0.0], [-1.839158, 3.185515, 0.0], [0.0, 0.0, 16.88292]], "positions": [[-0.0, 2.123677, 7.0], [-0.0, 0.0, 8.44146], [1.839158, 1.061838, 9.88292]]}}, "second": {"name": "Mo0.25W0.75Te2", "formula": "MoW3Te8", "structure_type": "trigonal prisms, with the metals ordered in a 2×2 cell", "edges_against_the_facing_vacuum_eV": {"r2SCAN": {"valence": -4.885, "conduction": -3.723}, "HSE06": {"valence": -5.062, "conduction": -3.582}, "HSE06_with_spin_orbit_shift": {"valence": -4.825, "conduction": -3.601}}, "edges_in_this_cell's_zone": ["K", "K"], "gap_eV": 1.223, "least_direct_gap_eV": 1.223, "vacuum_rise_from_far_to_facing_side_eV": -0.0, "before_relaxing": {"symbols": ["Te", "Mo", "Te", "Te", "W", "Te", "Te", "W", "Te", "Te", "W", "Te"], "cell": [[7.1788, 0.0, 0.0], [-3.5894, 6.217023, 0.0], [0.0, 0.0, 17.58497]], "positions": [[0.0, 2.072341, 7.0], [0.0, 0.0, 8.792485], [0.0, 2.072341, 10.58497], [-1.7947, 5.180853, 7.0], [-1.7947, 3.108512, 8.792485], [-1.7947, 5.180853, 10.58497], [3.5894, 2.072341, 7.0], [3.5894, 0.0, 8.792485], [3.5894, 2.072341, 10.58497], [1.7947, 5.180853, 7.0], [1.7947, 3.108512, 8.792485], [1.7947, 5.180853, 10.58497]]}, "relaxed": {"symbols": ["Te", "Mo", "Te", "Te", "W", "Te", "Te", "W", "Te", "Te", "W", "Te"], "cell": [[7.085691, 0.0, 0.0], [-3.542846, 6.136389, 0.0], [0.0, 0.0, 17.596653]], "positions": [[-0.0, 2.044153, 7.0], [-0.0, 0.0, 8.798326], [-0.0, 2.044153, 10.596653], [-1.772557, 5.114312, 7.0], [-1.767593, 3.070406, 8.798326], [-1.772557, 5.114312, 10.596653], [3.542846, 2.045463, 7.002985], [-0.0, 6.131966, 8.798326], [3.542846, 2.045463, 10.593668], [1.772557, 5.114312, 7.0], [1.767593, 3.070406, 8.798326], [1.772557, 5.114312, 10.596653]]}}, "alignment": "type II or III, which this method doesn't settle. In the free sheets the conduction edge of ZrS₂ is 0.25 eV below the valence edge of Mo₀.₂₅W₀.₇₅Te₂, and with the dipole it is 0.05 eV above", "barriers_from_first_into_second_eV": {"electron": 1.177, "hole": -1.934}, "stack": {"principal_strains": [[0.0097, 0.0097], [-0.0094, -0.0094]], "spacing_A": 3.589, "rigid_binding_meV_per_A2": 15.91, "rise_of_second_sheet_by_the_dipole_eV": -0.298, "before_relaxing": {"symbols": ["S", "Zr", "S", "S", "Zr", "S", "S", "Zr", "S", "S", "Zr", "S", "S", "Zr", "S", "S", "Zr", "S", "S", "Zr", "S", "S", "Zr", "S", "S", "Zr", "S", "S", "Zr", "S", "S", "Zr", "S", "S", "Zr", "S", "S", "Zr", "S", "S", "Zr", "S", "S", "Zr", "S", "S", "Zr", "S", "S", "Zr", "S", "S", "Zr", "S", "S", "Zr", "S", "S", "Zr", "S", "S", "Zr", "S", "S", "Zr", "S", "S", "Zr", "S", "S", "Zr", "S", "S", "Zr", "S", "Te", "Mo", "Te", "Te", "W", "Te", "Te", "W", "Te", "Te", "W", "Te", "Te", "Mo", "Te", "Te", "W", "Te", "Te", "W", "Te", "Te", "W", "Te", "Te", "Mo", "Te", "Te", "W", "Te", "Te", "W", "Te", "Te", "W", "Te", "Te", "Mo", "Te", "Te", "W", "Te", "Te", "W", "Te", "Te", "W", "Te", "Te", "Mo", "Te", "Te", "W", "Te", "Te", "W", "Te", "Te", "W", "Te", "Te", "Mo", "Te", "Te", "W", "Te", "Te", "W", "Te", "Te", "W", "Te", "Te", "Mo", "Te", "Te", "W", "Te", "Te", "W", "Te", "Te", "W", "Te"], "cell": [[18.570129, 0.0, 0.0], [-9.285064, 16.082203, 0.0], [0.0, 0.0, 23.971573]], "positions": [[0.0, 2.144294, 7.0], [0.0, 0.0, 8.44146], [1.857013, 1.072147, 9.88292], [-1.857013, 5.360735, 7.0], [-1.857013, 3.216441, 8.44146], [0.0, 4.288587, 9.88292], [-3.714025, 8.577175, 7.0], [-3.714025, 6.432881, 8.44146], [-1.857012, 7.505028, 9.88292], [-5.571038, 11.793616, 7.0], [-5.571038, 9.649322, 8.44146], [-3.714025, 10.721468, 9.88292], [-7.428051, 15.010056, 7.0], [-7.428051, 12.865762, 8.44146], [-5.571038, 13.937909, 9.88292], [3.714026, 2.144294, 7.0], [3.714026, 0.0, 8.44146], [5.571039, 1.072147, 9.88292], [1.857013, 5.360735, 7.0], [1.857013, 3.216441, 8.44146], [3.714026, 4.288587, 9.88292], [0.0, 8.577175, 7.0], [0.0, 6.432881, 8.44146], [1.857013, 7.505028, 9.88292], [-1.857012, 11.793616, 7.0], [-1.857012, 9.649322, 8.44146], [1e-06, 10.721468, 9.88292], [-3.714025, 15.010056, 7.0], [-3.714025, 12.865762, 8.44146], [-1.857012, 13.937909, 9.88292], [7.428052, 2.144294, 7.0], [7.428052, 0.0, 8.44146], [9.285065, 1.072147, 9.88292], [5.571039, 5.360735, 7.0], [5.571039, 3.216441, 8.44146], [7.428052, 4.288587, 9.88292], [3.714026, 8.577175, 7.0], [3.714026, 6.432881, 8.44146], [5.571039, 7.505028, 9.88292], [1.857014, 11.793616, 7.0], [1.857013, 9.649322, 8.44146], [3.714026, 10.721468, 9.88292], [1e-06, 15.010056, 7.0], [1e-06, 12.865762, 8.44146], [1.857014, 13.937909, 9.88292], [11.142078, 2.144294, 7.0], [11.142077, 0.0, 8.44146], [12.99909, 1.072147, 9.88292], [9.285065, 5.360735, 7.0], [9.285065, 3.216441, 8.44146], [11.142078, 4.288587, 9.88292], [7.428052, 8.577175, 7.0], [7.428052, 6.432881, 8.44146], [9.285065, 7.505028, 9.88292], [5.571039, 11.793616, 7.0], [5.571039, 9.649322, 8.44146], [7.428052, 10.721468, 9.88292], [3.714027, 15.010056, 7.0], [3.714027, 12.865762, 8.44146], [5.57104, 13.937909, 9.88292], [14.856103, 2.144294, 7.0], [14.856103, 0.0, 8.44146], [16.713116, 1.072147, 9.88292], [12.999091, 5.360735, 7.0], [12.999091, 3.216441, 8.44146], [14.856104, 4.288587, 9.88292], [11.142078, 8.577175, 7.0], [11.142078, 6.432881, 8.44146], [12.999091, 7.505028, 9.88292], [9.285065, 11.793616, 7.0], [9.285065, 9.649322, 8.44146], [11.142078, 10.721468, 9.88292], [7.428052, 15.010056, 7.0], [7.428052, 12.865762, 8.44146], [9.285065, 13.937909, 9.88292], [10.259558, 2.084793, 16.971573], [12.24794, 2.467458, 15.173247], [10.259558, 2.084793, 13.37492], [-1.68008, 15.868068, 16.971573], [9.592196, 0.173312, 15.173247], [-1.68008, 15.868068, 13.37492], [9.595065, 5.530735, 16.968588], [6.283272, 1.319557, 15.173247], [9.595065, 5.530735, 13.377905], [6.94134, 3.234258, 16.971573], [8.930412, 3.612047, 15.173247], [6.94134, 3.234258, 13.37492], [8.93312, 8.977166, 16.971573], [10.921503, 9.35983, 15.173247], [8.93312, 8.977166, 13.37492], [6.278546, 6.678238, 16.971573], [8.265759, 7.065684, 15.173247], [6.278546, 6.678238, 13.37492], [8.268627, 12.423108, 16.968588], [4.956835, 8.21193, 15.173247], [8.268627, 12.423108, 13.377905], [5.614903, 10.126631, 16.971573], [7.603974, 10.50442, 15.173247], [5.614903, 10.126631, 13.37492], [3.627369, 4.382251, 16.971573], [5.615751, 4.764915, 15.173247], [3.627369, 4.382251, 13.37492], [0.972795, 2.083323, 16.971573], [2.960008, 2.470769, 15.173247], [0.972795, 2.083323, 13.37492], [2.962876, 7.828192, 16.968588], [-0.348916, 3.617015, 15.173247], [2.962876, 7.828192, 13.377905], [0.309151, 5.531715, 16.971573], [2.298223, 5.909505, 15.173247], [0.309151, 5.531715, 13.37492], [7.606683, 15.869539, 16.971573], [0.31, 0.17, 15.173247], [7.606683, 15.869539, 13.37492], [4.952109, 13.57061, 16.971573], [6.939322, 13.958057, 15.173247], [4.952109, 13.57061, 13.37492], [16.227254, 3.233277, 16.968588], [3.630398, 15.104303, 15.173247], [16.227254, 3.233277, 13.377905], [13.573529, 0.9368, 16.971573], [15.5626, 1.31459, 15.173247], [13.573529, 0.9368, 13.37492], [2.300932, 11.274624, 16.971573], [4.289314, 11.657288, 15.173247], [2.300932, 11.274624, 13.37492], [-0.353643, 8.975695, 16.971573], [1.63357, 9.363142, 15.173247], [-0.353643, 8.975695, 13.37492], [1.636438, 14.720565, 16.968588], [-1.675354, 10.509387, 15.173247], [1.636438, 14.720565, 13.377905], [-1.017286, 12.424088, 16.971573], [0.971785, 12.801877, 15.173247], [-1.017286, 12.424088, 13.37492], [-3.00482, 6.679708, 16.971573], [-1.016437, 7.062373, 15.173247], [-3.00482, 6.679708, 13.37492], [12.910735, 4.38078, 16.971573], [14.897948, 4.768227, 15.173247], [12.910735, 4.38078, 13.37492], [-3.669313, 10.12565, 16.968588], [11.589024, 5.914472, 15.173247], [-3.669313, 10.12565, 13.377905], [12.247092, 7.829173, 16.971573], [14.236163, 8.206962, 15.173247], [12.247092, 7.829173, 13.37492], [-4.331257, 13.572081, 16.971573], [-2.342875, 13.954745, 15.173247], [-4.331257, 13.572081, 13.37492], [11.584297, 11.273153, 16.971573], [-4.998619, 11.660599, 15.173247], [11.584297, 11.273153, 13.37492], [4.289313, 0.93582, 16.968588], [10.262586, 12.806845, 15.173247], [4.289313, 0.93582, 13.377905], [-7.649475, 14.721546, 16.971573], [-5.660403, 15.099335, 15.173247], [-7.649475, 14.721546, 13.37492]]}, "relaxed": {"symbols": ["S", "Zr", "S", "S", "Zr", "S", "S", "Zr", "S", "S", "Zr", "S", "S", "Zr", "S", "S", "Zr", "S", "S", "Zr", "S", "S", "Zr", "S", "S", "Zr", "S", "S", "Zr", "S", "S", "Zr", "S", "S", "Zr", "S", "S", "Zr", "S", "S", "Zr", "S", "S", "Zr", "S", "S", "Zr", "S", "S", "Zr", "S", "S", "Zr", "S", "S", "Zr", "S", "S", "Zr", "S", "S", "Zr", "S", "S", "Zr", "S", "S", "Zr", "S", "S", "Zr", "S", "S", "Zr", "S", "Te", "Mo", "Te", "Te", "W", "Te", "Te", "W", "Te", "Te", "W", "Te", "Te", "Mo", "Te", "Te", "W", "Te", "Te", "W", "Te", "Te", "W", "Te", "Te", "Mo", "Te", "Te", "W", "Te", "Te", "W", "Te", "Te", "W", "Te", "Te", "Mo", "Te", "Te", "W", "Te", "Te", "W", "Te", "Te", "W", "Te", "Te", "Mo", "Te", "Te", "W", "Te", "Te", "W", "Te", "Te", "W", "Te", "Te", "Mo", "Te", "Te", "W", "Te", "Te", "W", "Te", "Te", "W", "Te", "Te", "Mo", "Te", "Te", "W", "Te", "Te", "W", "Te", "Te", "W", "Te"], "cell": [[18.570129, 0.0, 0.0], [-9.285064, 16.082203, 0.0], [0.0, 0.0, 24.072772]], "positions": [[0.000556, 2.144559, 7.001535], [0.000284, -0.000258, 8.430432], [1.859498, 1.069383, 9.860382], [-1.857819, 5.361004, 7.000082], [-1.856371, 3.217494, 8.426818], [-0.000305, 4.285879, 9.859461], [-3.71386, 8.576523, 7.001965], [-3.71516, 6.432794, 8.427107], [-1.853831, 7.507623, 9.858919], [-5.571775, 11.794091, 7.000123], [-5.570683, 9.648882, 8.425977], [-3.714655, 10.725396, 9.849685], [-7.428166, 15.009281, 7.000935], [11.143049, 12.866378, 8.427096], [-5.573913, 13.938383, 9.859558], [3.715252, 2.143152, 7.002398], [3.713967, -0.001228, 8.427201], [5.575151, 1.072993, 9.85778], [1.855649, 5.361267, 7.000033], [1.856107, 3.217685, 8.426286], [3.714817, 4.288113, 9.845109], [-0.000456, 8.577409, 7.000084], [-0.000291, 6.434013, 8.425629], [1.85249, 7.504082, 9.856702], [-1.855944, 11.795122, 7.000839], [-1.856362, 9.648672, 8.425771], [0.00073, 10.721752, 9.862875], [-3.713558, 15.010149, 7.000016], [-3.71291, 12.865604, 8.425163], [-1.858328, 13.93787, 9.861036], [7.428416, 2.144053, 7.000136], [7.428632, -0.000154, 8.427589], [9.284372, 1.069633, 9.860581], [5.57196, 5.36215, 7.000496], [5.571431, 3.215967, 8.424719], [7.429716, 4.292554, 9.858106], [3.71405, 8.577016, 7.00165], [3.714794, 6.434075, 8.426504], [5.566383, 7.508489, 9.857111], [1.857617, 11.792284, 7.000408], [1.856773, 9.649469, 8.426759], [3.714871, 10.721311, 9.859785], [-0.00075, 15.010822, 7.001947], [0.00013, 12.865716, 8.425981], [1.858526, 13.932161, 9.852464], [11.140066, 2.144629, 7.0], [11.141067, 0.001062, 8.426607], [12.994011, 1.072527, 9.849026], [9.28567, 5.360901, 7.000535], [9.285088, 3.21701, 8.426439], [11.140689, 4.288103, 9.86254], [7.428042, 8.577741, 7.000298], [7.429291, 6.432328, 8.425604], [9.285883, 7.502227, 9.860969], [5.57158, 11.792032, 7.000065], [5.570264, 9.648557, 8.427545], [7.428135, 10.720737, 9.860855], [3.713527, 15.009947, 7.000223], [3.71281, 12.864956, 8.424872], [5.573815, 13.940077, 9.852393], [14.85554, 2.14577, 7.002486], [14.856246, -0.00115, 8.425926], [16.712054, 1.075019, 9.859616], [12.999421, 5.359452, 7.000013], [12.998455, 3.217004, 8.425756], [14.855199, 4.291118, 9.860483], [11.14195, 8.57579, 7.000308], [11.14111, 6.432454, 8.426134], [13.003909, 7.504126, 9.853655], [9.283836, 11.793063, 7.00228], [9.284755, 9.649376, 8.425314], [11.140149, 10.71728, 9.850204], [7.428648, 15.010768, 7.001604], [7.426893, 12.865205, 8.427014], [9.285062, 13.938416, 9.862655], [10.261021, 2.085789, 17.071628], [12.248894, 2.468651, 15.259564], [10.263584, 2.08624, 13.442855], [-1.680423, 15.866993, 17.072019], [9.590722, 0.17685, 15.260038], [-1.680741, 15.867837, 13.441076], [9.594913, 5.530356, 17.06668], [6.283455, 1.317701, 15.259027], [9.594016, 5.530753, 13.443941], [6.94128, 3.234634, 17.071269], [8.930657, 3.610673, 15.256569], [6.938134, 3.230013, 13.445408], [8.933786, 8.977771, 17.071751], [10.919682, 9.361621, 15.261208], [8.933099, 8.981492, 13.442794], [6.278694, 6.676679, 17.072009], [8.26635, 7.067051, 15.258189], [6.281246, 6.673744, 13.446531], [8.268829, 12.422895, 17.067783], [4.961086, 8.212509, 15.259788], [8.267401, 12.422098, 13.445145], [5.614186, 10.127796, 17.072256], [7.602428, 10.504203, 15.258695], [5.614397, 10.125949, 13.440998], [3.628539, 4.382454, 17.072772], [5.617104, 4.763843, 15.261572], [3.627709, 4.383466, 13.455562], [0.971682, 2.081947, 17.071658], [2.957239, 2.470705, 15.260466], [0.969207, 2.085592, 13.44349], [2.963238, 7.829004, 17.067721], [-0.348562, 3.618798, 15.258601], [2.968769, 7.829443, 13.449499], [0.308112, 5.532908, 17.071741], [2.297398, 5.910904, 15.260819], [0.308974, 5.536722, 13.444505], [7.60833, 15.8693, 17.07156], [0.310171, 0.170103, 15.257393], [7.607658, 15.865362, 13.444014], [4.951739, 13.56885, 17.072263], [6.938808, 13.956695, 15.259357], [4.947722, 13.566579, 13.451077], [16.227445, 3.233446, 17.067447], [3.63086, 15.104431, 15.26196], [16.229082, 3.232918, 13.445213], [13.573167, 0.938219, 17.072394], [15.565309, 1.3137, 15.259716], [13.577138, 0.937024, 13.452482], [2.301659, 11.274675, 17.070762], [4.288389, 11.654871, 15.259586], [2.299466, 11.276776, 13.442005], [-0.353637, 8.974632, 17.070747], [1.633237, 9.363982, 15.256408], [-0.354241, 8.972548, 13.440682], [1.635877, 14.720465, 17.068322], [-1.67311, 10.509036, 15.258736], [1.634647, 14.726063, 13.453719], [-1.018013, 12.424854, 17.071577], [0.970316, 12.801887, 15.25839], [-1.01844, 12.424843, 13.441503], [-3.003412, 6.679181, 17.072058], [-1.017617, 7.062257, 15.258702], [-3.007054, 6.677273, 13.443082], [12.910398, 4.379696, 17.071463], [14.897543, 4.768144, 15.258267], [12.911962, 4.380225, 13.441217], [-3.668644, 10.12534, 17.06877], [11.588948, 5.9132, 15.257914], [-3.669219, 10.12066, 13.455847], [12.24576, 7.829787, 17.072097], [-4.334169, 8.203596, 15.261566], [12.241854, 7.832515, 13.450102], [-4.329683, 13.572729, 17.07169], [-2.341427, 13.955259, 15.259135], [-4.325154, 13.571162, 13.444337], [11.583913, 11.272744, 17.071703], [-4.996507, 11.661778, 15.260924], [11.587101, 11.2756, 13.450987], [4.289064, 0.935775, 17.067737], [10.262186, 12.8088, 15.258], [4.285653, 0.935698, 13.448375], [-7.650472, 14.722625, 17.070619], [-5.660376, 15.097938, 15.257759], [-7.648592, 14.72346, 13.440203]]}}, "notes_on_the_results": {"known_limit": "The telluride alloy of Mo and W is in its prismatic form. Grown crystals with over about 8% of W are distorted semimetals instead (Rhodes et al., arXiv:1610.02480).", "warnings": ["Whatever its alignment is said to be, the junction has next to no gap, by HSE06's or r²SCAN's edges or at the k-points of the strained stack. Electrons can then cross between the sheets, which the stack's coarse k-mesh counts badly, so the dipole, the barriers and the type of alignment are unreliable."]}, "run_times": ["r²SCAN+rVV10 relaxation of a free sheet in VASP, on 9×9 k-points (3 atoms): 298 s on 16 vCPUs (Intel Xeon).", "r²SCAN and HSE06 bands of a free sheet in VASP, on 12×12 k-points (3 atoms): 104 s on 16 vCPUs (Intel Xeon).", "r²SCAN bands of a free sheet with spin–orbit coupling in VASP, on 24×24 k-points (3 atoms): 201 s on 16 vCPUs (AMD EPYC).", "r²SCAN+rVV10 relaxation of a free sheet in VASP, on 5×5 k-points (12 atoms): 1,601 s on 16 vCPUs (AMD EPYC).", "r²SCAN and HSE06 bands of a free sheet in VASP, on 6×6 k-points (12 atoms): 385 s on 60 vCPUs (Intel Xeon).", "r²SCAN bands of a free sheet with spin–orbit coupling in VASP, on 6×6 k-points (12 atoms): 180 s on 60 vCPUs (Intel Xeon).", "r²SCAN+rVV10 search for the stack's spacing in VASP, on 2×2 k-points (159 atoms): 11,600 s on 60 vCPUs (AMD EPYC).", "r²SCAN+rVV10 relaxation of the stack in VASP, on 2×2 k-points (159 atoms): 9,013 s on 60 vCPUs (AMD EPYC).", "r²SCAN+rVV10 energy and dipole of the stack in VASP, on 2×2 k-points (159 atoms): 10,109 s on 60 vCPUs (AMD EPYC).", "r²SCAN+rVV10 energy and dipole of the stack's lower sheet in VASP, on 2×2 k-points (75 atoms): 1,843 s on 60 vCPUs (Intel Xeon).", "r²SCAN+rVV10 energy and dipole of the stack's upper sheet in VASP, on 2×2 k-points (84 atoms): 5,434 s on 60 vCPUs (Intel Xeon)."]}